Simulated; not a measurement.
{"formula": "Tb", "space_group": "R-3m", "property": "magnetic ground state among collinear orders", "method": {"name": "r²SCAN", "program": "our DFT code", "known_error": "On metals with no moment on V to Ni or in an f shell in our tests, it told rightly whether a magnet has a net moment or is an antiferromagnet in 4 of 7, gave moments to 7 of 18 that have no magnetic order, and made weak magnets' moments several times too large. Its competing phases and elements may have used one too. Put on one zero, their energies agreed within 0.13 meV per atom in nine of ten, but about one magnetic run in fifty ended in another state."}, "notes": ["The moments are spins alone, and a site's is that within a sphere whose radius is about 0.4 of its atom's shortest bond.", "A label such as Tb2 counts that element's sites, in the structure's order.", "Tb is calculated as trivalent, with its 4f electrons held in the core, so their moment and levels are left out. Its PAW file is pslibrary's, regenerated with an added f projector that was set by agreement with VASP.", "r²SCAN can give a metal moments that are too large, or that the real one lacks, and can choose the wrong order."], "caution": "Some of these results are doubtful; see the notes after them.", "structure": {"cell": {"a": 3.61, "c": 25.948}, "sites": [["Tb", "3a", 0, 0, 0], ["Tb", "6c", 0, 0, 0.2224]], "relaxed_in": "r²SCAN", "starting_structure": "a calculated one from the Materials Project"}, "values": {"magnetic_order_without_4f_moments": "antiferromagnetic", "kind_of_order_is_decided_in_this_method": true, "net_moment_without_4f_moments_μB_per_formula_unit": 0.0, "site_moments_without_4f_moments_μB": {"Tb2": [0.25, -0.25]}, "list_of_orders": [{"order": "the ground state's order (spins opposed in all of the Tb2–Tb2 pairs at 3.53 Å)", "energy_meV_per_magnetic_atom": -31}, {"order": "parallel spins (0.1 μB on Tb)", "energy_meV_per_magnetic_atom": 0}, {"order": "no moments", "energy_meV_per_magnetic_atom": 1.0}]}, "ground_state": {"method": "r²SCAN", "program": "our DFT code", "energy_above_hull_meV_per_atom": 0}, "notes_on_the_results": {"notes": ["By their coarse meshes of k-points, the list's energies can be several meV off.", "Its only moments lie outside the 4f shells of Tb. The real crystal's order would be set by the 4f moments, which are left out.", "Spins are opposed in all of the Tb2–Tb2 pairs at 3.57 Å and in none at 3.61 Å. The spins form alternating (001) layers, 2.9 to 5.8 Å apart.", "This is the lowest state found from six collinear starts. The list's distances and energies, per magnetic atom, are from rougher runs with fewer k-points, on the structure relaxed from parallel spins. With the two compared states relaxed and with the full k-points, this state lies 32 meV per magnetic atom below parallel spins. The atoms that count as magnetic here are 2/3 of the Tb."]}}